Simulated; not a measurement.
{"formula": "CdS", "space_group": "R3m", "property": "Seebeck coefficient against doping and temperature", "of": {"carriers": "holes"}, "method": {"name": "Boltzmann equation at a constant relaxation time, on HSE06's bands with spin–orbit coupling, as our own script fitted them to its levels and r²SCAN's", "program": "The DFT code and BoltzTraP2 26.3.1", "known_error": "In our only tests with gaps over 1 eV in r²SCAN, on three oxides and TiCoSb, whose gaps reach 2.2 eV, it fell short of all 14 measured coefficients, typically by a third. Our checks add no k-points between the lines that a note describes, so a value can occasionally be off by several times what they show, above all where many bands cross near an edge, as in a supercell."}, "notes": ["Each mass is that of one parabolic band with as many holes and the same conductivity or Seebeck coefficient.", "The values without an axis are for grains of all orientations side by side.", "While one sign of carrier conducts, the coefficient depends on how the relaxation time changes with energy, and not on its length. The second set of values has scattering in proportion to the density of states, which in doped crystals missed measurements by more, nearly always falling short, and sometimes had the wrong sign.", "Doping only moves the Fermi level in the static crystal's bands, which is crude at 10²¹ per cm³. Phonon drag and polarons are left out, and whether the crystal can be so doped or so heated isn't calculated.", "The remaining notes are on the crystal's structure and ground state.", "The gap in r²SCAN+rVV10 is typically 20 to 30% too narrow, by our tests."], "caution": "Some of these results are doubtful; see the notes after them.", "structure": {"cell": {"a": 4.142, "c": 50.553}, "sites": [["Cd", "3a", 0, 0, 0], ["Cd", "3a", 0, 0, 0.1333], ["Cd", "3a", 0, 0, 0.2666], ["Cd", "3a", 0, 0, 0.4], ["Cd", "3a", 0, 0, 0.5333], ["S", "3a", 0, 0, 0.0502], ["S", "3a", 0, 0, 0.1835], ["S", "3a", 0, 0, 0.3168], ["S", "3a", 0, 0, 0.4502], ["S", "3a", 0, 0, 0.5835]], "relaxed_in": "r²SCAN+rVV10", "starting_structure": "a calculated one from the Alexandria database"}, "values": {"net_doping_per_cm3": [1e+18, 1e+19, 1e+20, 1e+21], "seebeck_coefficient_microvolt_per_K": {"300 K": [563, 367, 186, 62], "600 K": [670, 473, 280, 115], "900 K": [730, 531, 336, 157]}, "seebeck_coefficient_with_scattering_by_density_of_states_microvolt_per_K": {"300 K": [490, 295, 125, 38], "600 K": [600, 403, 216, 76], "900 K": [664, 466, 273, 108]}, "seebeck_coefficient_by_axis_microvolt_per_K": {"a": {"300 K": [562, 366, 186, 65], "600 K": [672, 474, 282, 117], "900 K": [732, 534, 338, 158]}, "c": {"300 K": [565, 368, 186, 56], "600 K": [667, 469, 276, 111], "900 K": [724, 526, 330, 151]}}, "conductivity_over_relaxation_time_1e18_per_ohm_m_s": {"300 K": [0.023, 0.23, 2.3, 21], "600 K": [0.022, 0.22, 2.2, 21], "900 K": [0.021, 0.21, 2.1, 21]}, "conductivity_over_relaxation_time_by_axis_1e18_per_ohm_m_s": {"a": {"300 K": [0.025, 0.25, 2.4, 23], "600 K": [0.024, 0.24, 2.4, 23], "900 K": [0.023, 0.23, 2.3, 22]}, "c": {"300 K": [0.02, 0.2, 2.0, 18], "600 K": [0.019, 0.19, 1.9, 17], "900 K": [0.018, 0.18, 1.8, 17]}}, "fermi_level_below_the_valence_band_top_eV": {"300 K": [-0.1, -0.04, 0.04, 0.19], "600 K": [-0.26, -0.14, -0.01, 0.17], "900 K": [-0.45, -0.27, -0.08, 0.15]}, "conductivity_mass_in_electron_masses": {"300 K": [1.2, 1.2, 1.2, 1.3], "600 K": [1.3, 1.3, 1.3, 1.3], "900 K": [1.3, 1.3, 1.3, 1.4]}, "seebeck_mass_in_electron_masses": {"300 K": [1.7, 1.7, 1.8, 2.1], "600 K": [2.0, 2.0, 2.0, 2.1], "900 K": [2.1, 2.1, 2.1, 2.2]}, "highest_power_factor_over_relaxation_time_1e10_W_per_m_K2_s": {"300 K": 9.7, "600 K": 28, "900 K": 50}, "doping_at_that_power_factor_per_cm3": {"300 K": 4e+20, "600 K": 8e+20, "900 K": 1e+21}, "seebeck_coefficient_at_that_power_factor_microvolt_per_K": {"300 K": 101, "600 K": 127, "900 K": 157}, "gap_of_these_bands_eV": 2.2}, "ground_state": {"method": "r²SCAN+rVV10", "program": "dft", "energy_above_hull_meV_per_atom": 0, "magnetic_order": "none"}, "notes_on_the_results": {"notes": ["The bands are r²SCAN's, corrected by a fit to HSE06's own levels at 34 k-points. Near the edges the fit misses a point that is left out of it by about 4 meV, on average.", "The bands have a gap of 2.20 eV, against a gap of 1.63 eV in r²SCAN with spin–orbit coupling.", "The sums count the calculated bands' states within 1.2 eV of the band edges, with BoltzTraP2's limit on the Fermi function's argument (fd._FD_XMAX) set to 60. For the second set, our script finds the mean squared velocity at each energy in bins of 0.005 meV, on up to eight randomly shifted k-meshes.", "BoltzTraP2 interpolated the bands from 458 k-points that symmetry leaves distinct, and misses further points near the edges by about 1 meV. The crystal's lattice planes lie up to 16.9 Å apart, so each k-point near a band edge was put on a line of 16 across the zone, at right angles to those planes. As a check, the sums were repeated with lines of half as many, and with a Fourier series that is smoother from one line to the next, each time with other random shifts. That changes the given tables of Seebeck coefficients and conductivities by 5% or less, with a coefficient's size taken as at least 86 μV/K and at most 500.", "The highest power factor is sought among the dopings of 10¹⁷ to 10²¹ per cm³ that give the coefficient the carriers' own sign, and leave the Fermi level within 0.5 eV of the gap. At 900 K it is still rising at one of those limits."]}, "run_times": {"this_property": ["r²SCAN single point, 2 runs (10 atoms): 10 s (49 k-points) and 20 s (196 k-points) on 4 vCPUs (AMD EPYC).", "r²SCAN single point with band energies, 2 runs (10 atoms, 49 k-points): 9 s (bands at 3 k-points) and 16 s (bands at 28 k-points) on 4 vCPUs (AMD EPYC).", "r²SCAN+SOC single point with band energies, 3 runs (10 atoms, 49 k-points): from 8 s (bands at 21 k-points) to 35 s (bands at 47 k-points) on 16 vCPUs, summing to 52 s.", "r²SCAN+SOC single point with band energies (10 atoms, 49 k-points, bands at 4 k-points): 35 s on 4 vCPUs (Intel Xeon).", "Gaussian-process model of a hybrid's correction to the bands, 3 runs: 1 s each on 4 vCPUs (Intel Xeon), summing to 3 s.", "HSE06+SOC single point with band energies, 2 runs (10 atoms, 16 k-points, light settings): 2.9 min (bands at 12 k-points) and 3.7 min (bands at 18 k-points) on 16 vCPUs (AMD EPYC).", "r²SCAN+SOC single point with band energies, 4 runs (10 atoms, 49 k-points, bands at 99 k-points): 65 to 89 s each on 16 vCPUs (Intel Xeon), summing to 5.5 min.", "BoltzTraP2, band interpolation and Boltzmann transport, 3 runs (10 atoms, 28 bands): from 23 s (238 irreducible k-points) to 63 s (458 irreducible k-points) on 4 vCPUs (AMD EPYC), summing to 2.1 min.", "Together these used 3.7 vCPU-hours."]}}